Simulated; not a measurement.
{"material": "amorphous Si₆₂B₃₈ oxide", "family": "silicate glasses and oxynitrides", "design": {"base": "Si", "second": "B", "second_percent": 38, "third": null, "third_percent": 0, "fourth": null, "fourth_percent": 0, "nitrogen": 0}, "nominal_atomic_percent": {"B": 13.52, "O": 64.41, "Si": 22.06}, "method": "One cell of this glass, which learned potentials quenched from the melt and DFT then relaxed. One cell's values scatter about the glass's. Springs kept the hot anions from pairing. So fast a quench leaves more disorder than a real glass has, and the composition may really crystallise or unmix. VASP then calculated the cells in r²SCAN+rVV10 at one k-point, without spin. A cell counts as relaxed if no force is over 0.15 eV/Å. A learned potential proposes how the ions follow a strain or a field, and directions in which it slides are pinned. That can leave one cell's modulus a fifth too high. The moduli are Voigt's averages, an upper bound. Neighbours are counted within 1.32 times the cation's usual distance to its three nearest anions, and their means are over the cations. The mean bond length averages each kind of bond's median. The formation energy is from the elements' crystals and molecules, whose runs had their own cutoff and k-meshes, with no correction. The electrons' responses are plain r²SCAN's. The spectrum is of independent electrons on a finer mesh, with the empty bands raised by HSE06's shift. Tauc's line is fitted where α is 30,000 to 200,000 per cm, and no gap is given where it ends well below the cells' lowest transitions. The index is at 633 nm, from ε∞ in a finite field, with that spectrum's dispersion.", "check_against_measurements": {"summary": "Against measurements on dense films and bulk glasses of oxides and oxynitrides, this method's mean error, and its root-mean-square error in a change, were: density 1% low and 5% (45 cases); Young's modulus 18% low and 21% (29 cases); index 1% high and 3% (34 cases); dielectric constant κ 3% low and 37% (76 cases); Tauc gap 13% low and 23% (31 cases, and 1 with no value). Over amorphous materials of all sorts, they were 1% high and 2% for 50 bond lengths, and 1% high and 13% for 53 coordination numbers. No formation energy or thermal conductivity was compared.", "properties": {"density": {"bar": "met", "least_change_taken_as_resolved": "12%"}, "Young's modulus": {"bar": "missed, with an error in a change of 21% (23% among films), against a bar of 11% and 64% for predicting no change", "least_change_taken_as_resolved": "26%"}, "refractive index": {"bar": "missed, with an error in a change of 4.1% among films, against a bar of 3.5% and 19% for predicting no change", "least_change_taken_as_resolved": "7%"}, "dielectric constant κ": {"bar": "missed, with an error in a change of 37% (45% among films), against a bar of 15% and 90% for predicting no change", "least_change_taken_as_resolved": "45%"}, "Tauc gap": {"bar": "missed, with an error in a change of 23%, against a bar of 9% and 39% for predicting no change", "least_change_taken_as_resolved": "26%"}, "mean bond length": {"bar": "missed, with an error in a change of 2.7% among films, against a bar of 2% and 22% for predicting no change", "least_change_taken_as_resolved": "4%"}, "mean coordination number": {"bar": "missed, with an error in a change of 13% (15% among films), against a bar of 10% and 69% for predicting no change", "least_change_taken_as_resolved": "17%"}}}, "atoms_in_the_cell": {"B": 14, "O": 67, "Si": 23}, "density_g_per_cm3": 2.102, "youngs_modulus_gpa": 49.109, "mean_coordination": 3.622, "mean_bond_length_angstrom": 1.541, "formation_energy_ev_per_atom": -2.809, "static_dielectric_constant": 3.575, "refractive_index": 1.462, "tauc_gap_ev": 8.224, "bulk_modulus_gpa": 24.34, "shear_modulus_gpa": 21.1, "electronic_dielectric_constant": 2.116, "hse06_gap_between_levels_at_gamma_ev": 7.505, "failures": [], "structure_from_the_learned_potential": {"cubic_cell_side_angstrom": 11.355, "positions_angstrom": {"B": [[7.28, 8.697, 3.983], [3.012, 1.015, 3.007], [6.213, 3.587, 3.147], [5.905, 4.521, 11.337], [7.915, 7.549, 10.532], [3.676, 3.388, 11.058], [2.674, 7.746, 5.738], [1.366, 6.348, 0.468], [5.497, 5.777, 2.2], [0.855, 0.114, 7.862], [0.889, 2.371, 6.716], [1.235, 2.99, 10.381], [0.63, 10.262, 5.537], [5.424, 2.696, 5.213]], "O": [[1.2, 1.41, 7.63], [1.881, 3.064, 6.083], [10.751, 9.937, 5.04], [5.493, 10.305, 9.937], [0.721, 10.567, 6.86], [3.771, 9.281, 3.275], [7.95, 1.859, 7.545], [8.097, 9.983, 0.542], [9.256, 4.024, 8.618], [8.465, 7.393, 0.424], [4.254, 3.346, 4.973], [6.616, 3.784, 7.84], [8.684, 7.491, 9.387], [3.142, 8.649, 6.663], [7.618, 0.553, 10.288], [7.647, 8.484, 2.681], [5.531, 1.883, 6.311], [9.259, 10.016, 9.457], [8.187, 9.166, 4.89], [3.539, 7.248, 4.804], [6.011, 4.934, 3.172], [8.97, 4.128, 1.787], [4.36, 1.161, 2.761], [8.752, 4.094, 6.144], [2.345, 6.921, 8.32], [10.145, 7.413, 5.031], [0.881, 9.698, 0.072], [10.038, 3.327, 4.086], [0.245, 4.134, 2.126], [1.35, 7.368, 5.774], [4.748, 8.083, 8.642], [3.652, 2.801, 0.949], [0.724, 2.06, 11.253], [2.298, 4.446, 3.796], [10.142, 8.997, 1.752], [2.634, 9.385, 9.297], [1.576, 6.094, 10.522], [0.691, 11.049, 9.155], [10.398, 1.874, 1.932], [2.354, 11.315, 2.461], [0.571, 6.352, 3.473], [4.89, 3.905, 10.621], [0.363, 3.613, 9.535], [7.237, 4.287, 11.046], [0.37, 7.211, 0.804], [6.003, 8.449, 4.403], [5.386, 0.98, 0.231], [6.137, 2.88, 1.958], [9.387, 2.652, 11.041], [1.254, 8.94, 2.539], [0.33, 8.283, 9.344], [11.194, 5.137, 5.671], [6.437, 2.886, 4.315], [9.515, 8.809, 7.132], [4.894, 6.941, 2.567], [5.542, 5.483, 0.88], [2.344, 1.83, 3.86], [10.932, 2.662, 6.477], [5.587, 1.392, 8.917], [1.756, 10.229, 4.768], [9.831, 5.122, 10.816], [2.563, 3.339, 10.277], [10.12, 0.211, 11.276], [2.121, 5.708, 1.419], [7.107, 9.191, 8.179], [6.601, 7.931, 10.445], [11.146, 5.896, 8.586]], "Si": [[2.692, 3.173, 4.7], [8.216, 3.495, 7.544], [3.214, 8.29, 8.241], [8.774, 4.089, 0.164], [1.104, 9.636, 9.823], [0.16, 6.574, 5.009], [10.496, 4.655, 9.402], [8.776, 10.884, 10.728], [4.582, 7.965, 3.773], [10.231, 3.374, 2.514], [4.927, 1.917, 1.452], [5.96, 8.893, 9.295], [0.98, 6.803, 9.175], [0.304, 8.746, 1.267], [8.674, 8.861, 8.484], [1.337, 5.153, 2.725], [10.542, 1.698, 0.323], [8.594, 8.695, 1.396], [2.284, 9.918, 3.257], [9.634, 8.861, 5.521], [10.242, 3.84, 5.587], [6.01, 0.464, 10.189], [6.321, 2.144, 7.695]]}}, "structure_relaxed_by_dft": {"cubic_cell_side_angstrom": 11.387, "positions_angstrom": {"B": [[7.297, 8.724, 3.998], [3.013, 1.012, 3.014], [6.223, 3.599, 3.154], [5.929, 4.547, 11.368], [7.933, 7.563, 10.573], [3.693, 3.4, 11.086], [2.68, 7.768, 5.759], [1.365, 6.359, 0.466], [5.507, 5.799, 2.204], [0.858, 0.123, 7.886], [0.891, 2.391, 6.739], [1.242, 3.001, 10.412], [0.628, 10.287, 5.558], [5.439, 2.714, 5.226]], "O": [[1.179, 1.428, 7.659], [1.892, 3.067, 6.096], [10.766, 9.969, 5.081], [5.527, 10.336, 9.969], [0.745, 10.616, 6.873], [3.764, 9.295, 3.283], [7.977, 1.868, 7.55], [8.133, 10.001, 0.53], [9.302, 4.015, 8.64], [8.472, 7.411, 0.441], [4.26, 3.344, 4.966], [6.654, 3.798, 7.878], [8.719, 7.507, 9.434], [3.141, 8.672, 6.691], [7.656, 0.543, 10.308], [7.668, 8.536, 2.691], [5.543, 1.919, 6.34], [9.302, 10.029, 9.489], [8.208, 9.168, 4.917], [3.556, 7.275, 4.827], [6.015, 4.948, 3.175], [8.992, 4.139, 1.793], [4.358, 1.156, 2.746], [8.78, 4.117, 6.166], [2.352, 6.941, 8.344], [10.184, 7.441, 5.043], [0.863, 9.703, 0.06], [10.066, 3.345, 4.097], [0.228, 4.161, 2.131], [1.356, 7.386, 5.788], [4.759, 8.119, 8.669], [3.67, 2.809, 0.945], [0.721, 2.07, 11.281], [2.29, 4.447, 3.801], [10.165, 9.006, 1.754], [2.63, 9.399, 9.327], [1.568, 6.12, 10.544], [0.691, 11.073, 9.176], [10.434, 1.887, 1.941], [2.344, 11.34, 2.478], [0.586, 6.375, 3.481], [4.909, 3.924, 10.662], [0.367, 3.631, 9.571], [7.264, 4.307, 11.082], [0.368, 7.219, 0.814], [6.012, 8.479, 4.402], [5.423, 1.001, 0.221], [6.145, 2.884, 1.966], [9.412, 2.662, 11.085], [1.257, 8.963, 2.529], [0.325, 8.304, 9.348], [11.224, 5.158, 5.675], [6.453, 2.905, 4.328], [9.542, 8.808, 7.161], [4.895, 6.958, 2.578], [5.573, 5.51, 0.882], [2.353, 1.835, 3.866], [10.965, 2.69, 6.489], [5.628, 1.393, 8.939], [1.747, 10.228, 4.776], [9.855, 5.135, 10.84], [2.575, 3.349, 10.306], [10.151, 0.219, 11.309], [2.121, 5.709, 1.415], [7.142, 9.205, 8.222], [6.618, 7.945, 10.472], [11.177, 5.907, 8.603]], "Si": [[2.696, 3.179, 4.709], [8.252, 3.505, 7.566], [3.221, 8.312, 8.267], [8.8, 4.105, 0.168], [1.096, 9.657, 9.842], [0.166, 6.597, 5.016], [10.529, 4.668, 9.427], [8.815, 10.908, 10.754], [4.59, 7.987, 3.782], [10.255, 3.388, 2.523], [4.942, 1.92, 1.451], [5.979, 8.916, 9.327], [0.98, 6.82, 9.19], [0.295, 8.757, 1.267], [8.712, 8.87, 8.519], [1.337, 5.166, 2.729], [10.573, 1.705, 0.329], [8.612, 8.718, 1.404], [2.278, 9.937, 3.265], [9.657, 8.88, 5.548], [10.269, 3.862, 5.598], [6.045, 0.467, 10.214], [6.347, 2.161, 7.717]]}}, "run_times": ["melt and quench on the learned potential PET-MAD-S 1.6 (with VASP's single points, to correct its pressure), 6 runs (101 to 104 atoms): 5,650 to 7,443 s each on 4 vCPUs (AMD EPYC).", "r²SCAN+rVV10 relaxation in VASP, 6 runs (101 to 104 atoms): 232 to 429 s each on 16 vCPUs (AMD EPYC, Intel Xeon).", "r²SCAN response to a field in VASP, 4 runs (101 to 104 atoms): 1,129 to 1,449 s each on 16 vCPUs (AMD EPYC).", "r²SCAN response to a field in VASP (again, by damped steps, as the Born charges had missed their sum rule), 4 runs (101 to 104 atoms): 959 to 2,070 s each on 16 vCPUs (AMD EPYC, Intel Xeon).", "r²SCAN+rVV10 force constants in VASP, 4 runs (101 to 104 atoms): 422 to 773 s each on 16 vCPUs (AMD EPYC, Intel Xeon).", "r²SCAN+rVV10 elastic constants in VASP, 6 runs (101 to 104 atoms): 752 to 1,193 s each on 16 vCPUs (AMD EPYC).", "HSE06 levels in VASP, 4 runs (101 to 104 atoms): 120 to 221 s each on 16 vCPUs (AMD EPYC, Intel Xeon).", "r²SCAN optical spectrum in VASP, 4 runs (101 to 104 atoms): 351 to 750 s each on 16 vCPUs (AMD EPYC, Intel Xeon)."]}